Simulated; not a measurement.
{"series": "Core levels after a step on several surfaces: TaCl₅ dissociates at its bond to Cl", "what_changes": "the surface", "about": "These values are gathered from the members' own records, and the series may have further members that aren't given here. A pair of members is compared in the methods that have both. The methods disagree on it if two put it in opposite orders, each by more than any stated margin, and it's otherwise too close to tell if one is within that margin. Signs are counted likewise. A percentage is null where the mean size is within the margin. Agreement between methods doesn't show that they're right.", "quantities": [{"quantity": "Ta 4f7/2 binding energy from the Fermi level, in eV", "methods_and_checks": ["Plane-wave PAW DFT in VASP 6.6.1, as the difference of total energies with and without a core hole, corrected on a surface for the hole's periodic images. Each functional takes the same structure, which r²SCAN+rVV10 in our DFT code relaxed, mostly from a learned potential's proposal. Each element's binding energies are tied to one measured line, so the functionals' agreement on their size shows little, and it's their changes between members that test them. The runs have a frozen core, and on our test molecules r²SCAN's 2p shifts of Al, Si, P and S were on average 6 to 7% larger than all-electron PySCF's, by up to 0.6 eV, and some metals' were off by as large a share or more. A small shift whose initial- and final-state parts nearly cancel can be off by a larger one. A member with unlike atoms of an element gives the sort that its note names. Unless the quantity names an element, that atom can be of another element from one member to the next, as the one that binds comes first. Outside metals each face has its own zero, its vacuum level, so a change of binding energy between faces includes that of their potentials, and spectra wouldn't show it as it stands. Members can differ in their site and coverage, and their own records have the known errors."], "members": [{"member": "bare Al(111)", "note": "4f7/2 of Ta in Cl4Ta, bonded to 4 Cl, and to 4 Al of the surface; its sort is unchecked against measurements", "r²SCAN": 23.86, "RPBE": 23.67, "PBEsol": 23.61}, {"member": "bare Co(0001)", "note": "4f7/2 of Ta in Cl4Ta, bonded to 4 Cl, and to 2 Co of the surface; its own record has a doubt; its sort is unchecked against measurements", "r²SCAN": 23.99, "RPBE": 23.89, "PBEsol": 23.88}, {"member": "bare Cu(111)", "note": "4f7/2 of Ta in Cl4Ta, bonded to 4 Cl, and to 4 Cu of the surface; its sort is unchecked against measurements", "r²SCAN": 24.39, "RPBE": 24.16, "PBEsol": 24.12}, {"member": "bare Ir(111)", "note": "4f7/2 of Ta in Cl4Ta, bonded to 4 Cl, and to 3 Ir of the surface; its sort is unchecked against measurements", "r²SCAN": 24.47, "RPBE": 24.21, "PBEsol": 24.14}, {"member": "bare Mo(110)", "note": "4f7/2 of Ta in Cl4Ta, bonded to 4 Cl, and to 4 Mo of the surface; its own record has a doubt; its sort is unchecked against measurements", "r²SCAN": 23.26, "RPBE": 23.14, "PBEsol": 23.12}, {"member": "bare Pt(111)", "note": "4f7/2 of Ta in Cl4Ta, bonded to 4 Cl, and to 3 Pt of the surface; its own record has a doubt; its sort is unchecked against measurements", "r²SCAN": 24.76, "RPBE": 24.48, "PBEsol": 24.4}, {"member": "bare Rh(111)", "note": "4f7/2 of Ta in Cl4Ta, bonded to 4 Cl, and to 3 Rh of the surface; its sort is unchecked against measurements", "r²SCAN": 24.39, "RPBE": 24.14, "PBEsol": 24.06}, {"member": "bare Ru(0001)", "note": "4f7/2 of Ta in Cl4Ta, bonded to 4 Cl, and to 2 Ru of the surface; its sort is unchecked against measurements", "r²SCAN": 24.17, "RPBE": 23.93, "PBEsol": 23.87}, {"member": "bare Ta(110)", "note": "4f7/2 of Ta in Cl4Ta, bonded to 4 Cl, and to Ta of the surface; its own record has a doubt; its sort is unchecked against measurements", "r²SCAN": 23.19, "RPBE": 23.06, "PBEsol": 23.04}, {"member": "bare TiN(100)", "note": "4f7/2 of Ta in Cl4Ta, bonded to 4 Cl, and to N of the surface; its sort is unchecked against measurements", "r²SCAN": 23.9, "RPBE": 23.76, "PBEsol": 23.74}], "agreement": {"margin": 0.1, "all methods": {"on_each_member's_sign": {"agree": 10, "disagree": 0}, "on_each_pair's_order": {"agree": 38, "disagree": 0, "too_close_to_tell": 7}}, "RPBE against r²SCAN": {"on_each_member's_sign": {"agree": 10, "disagree": 0}, "on_each_pair's_order": {"agree": 38, "disagree": 0, "too_close_to_tell": 7}, "mean_difference": -0.194, "mean_absolute_difference_as_percent_of_the_mean_size": 0.8, "mean_absolute_difference_in_changes_between_members_as_percent_of_their_mean_size": 13.2}, "PBEsol against r²SCAN": {"on_each_member's_sign": {"agree": 10, "disagree": 0}, "on_each_pair's_order": {"agree": 38, "disagree": 0, "too_close_to_tell": 7}, "mean_difference": -0.24, "mean_absolute_difference_as_percent_of_the_mean_size": 1.0, "mean_absolute_difference_in_changes_between_members_as_percent_of_their_mean_size": 18.3}}}, {"quantity": "Cl 2p3/2 binding energy from the Fermi level, in eV", "methods_and_checks": ["Plane-wave PAW DFT in VASP 6.6.1, as the difference of total energies with and without a core hole, corrected on a surface for the hole's periodic images. Each functional takes the same structure, which r²SCAN+rVV10 in our DFT code relaxed, mostly from a learned potential's proposal. Each element's binding energies are tied to one measured line, so the functionals' agreement on their size shows little, and it's their changes between members that test them. The runs have a frozen core, and on our test molecules r²SCAN's 2p shifts of Al, Si, P and S were on average 6 to 7% larger than all-electron PySCF's, by up to 0.6 eV, and some metals' were off by as large a share or more. A small shift whose initial- and final-state parts nearly cancel can be off by a larger one. A member with unlike atoms of an element gives the sort that its note names. Unless the quantity names an element, that atom can be of another element from one member to the next, as the one that binds comes first. Outside metals each face has its own zero, its vacuum level, so a change of binding energy between faces includes that of their potentials, and spectra wouldn't show it as it stands. Members can differ in their site and coverage, and their own records have the known errors."], "members": [{"member": "bare Al(111)", "note": "2p3/2 of Cl, bonded to Al of the surface; its sort is unchecked against measurements", "r²SCAN": 198.03, "RPBE": 198.08, "PBEsol": 198.13}, {"member": "bare Co(0001)", "note": "2p3/2 of Cl, bonded to 3 Co of the surface; its sort is unchecked against measurements", "r²SCAN": 198.63, "RPBE": 198.62, "PBEsol": 198.65}, {"member": "bare Cu(111)", "note": "2p3/2 of Cl, bonded to 3 Cu of the surface; its sort is unchecked against measurements", "r²SCAN": 198.29, "RPBE": 198.35, "PBEsol": 198.37}, {"member": "bare Ir(111)", "note": "2p3/2 of Cl, bonded to 3 Ir of the surface; its sort is unchecked against measurements", "r²SCAN": 198.72, "RPBE": 198.8, "PBEsol": 198.86}, {"member": "bare Mo(110)", "note": "2p3/2 of Cl, bonded to 3 Mo of the surface; its own record has a doubt; its sort is unchecked against measurements", "r²SCAN": 199.31, "RPBE": 199.33, "PBEsol": 199.38}, {"member": "bare Pt(111)", "note": "2p3/2 of Cl, bonded to 3 Pt of the surface; its own record has a doubt; its sort is unchecked against measurements", "r²SCAN": 198.38, "RPBE": 198.48, "PBEsol": 198.54}, {"member": "bare Rh(111)", "note": "2p3/2 of Cl, bonded to 3 Rh of the surface; its sort is unchecked against measurements", "r²SCAN": 198.52, "RPBE": 198.6, "PBEsol": 198.66}, {"member": "bare Ru(0001)", "note": "2p3/2 of Cl, bonded to 3 Ru of the surface; its sort is unchecked against measurements", "r²SCAN": 198.83, "RPBE": 198.9, "PBEsol": 198.97}, {"member": "bare Ta(110)", "note": "2p3/2 of Cl, bonded to 3 Ta of the surface; its own record has a doubt; its sort is unchecked against measurements", "r²SCAN": 199.83, "RPBE": 199.83, "PBEsol": 199.83}, {"member": "bare TiN(100)", "note": "2p3/2 of Cl, bonded to Ti of the surface; its sort is unchecked against measurements", "r²SCAN": 197.92, "RPBE": 197.9, "PBEsol": 197.89}], "agreement": {"margin": 0.1, "all methods": {"on_each_member's_sign": {"agree": 10, "disagree": 0}, "on_each_pair's_order": {"agree": 41, "disagree": 0, "too_close_to_tell": 4}}, "RPBE against r²SCAN": {"on_each_member's_sign": {"agree": 10, "disagree": 0}, "on_each_pair's_order": {"agree": 41, "disagree": 0, "too_close_to_tell": 4}, "mean_difference": 0.043, "mean_absolute_difference_as_percent_of_the_mean_size": 0.0, "mean_absolute_difference_in_changes_between_members_as_percent_of_their_mean_size": 7.6}, "PBEsol against r²SCAN": {"on_each_member's_sign": {"agree": 10, "disagree": 0}, "on_each_pair's_order": {"agree": 42, "disagree": 0, "too_close_to_tell": 3}, "mean_difference": 0.082, "mean_absolute_difference_as_percent_of_the_mean_size": 0.0, "mean_absolute_difference_in_changes_between_members_as_percent_of_their_mean_size": 11.7}}}, {"quantity": "shift from the substrate's own line, of a surface atom that the species has changed, in eV", "methods_and_checks": ["Plane-wave PAW DFT in VASP 6.6.1, as the difference of total energies with and without a core hole, corrected on a surface for the hole's periodic images. Each functional takes the same structure, which r²SCAN+rVV10 in our DFT code relaxed, mostly from a learned potential's proposal. Each element's binding energies are tied to one measured line, so the functionals' agreement on their size shows little, and it's their changes between members that test them. The runs have a frozen core, and on our test molecules r²SCAN's 2p shifts of Al, Si, P and S were on average 6 to 7% larger than all-electron PySCF's, by up to 0.6 eV, and some metals' were off by as large a share or more. A small shift whose initial- and final-state parts nearly cancel can be off by a larger one. A member with unlike atoms of an element gives the sort that its note names. Unless the quantity names an element, that atom can be of another element from one member to the next, as the one that binds comes first. Outside metals each face has its own zero, its vacuum level, so a change of binding energy between faces includes that of their potentials, and spectra wouldn't show it as it stands. Members can differ in their site and coverage, and their own records have the known errors."], "members": [{"member": "bare Al(111)", "note": "2p3/2 of surface Al bonded to 6 Al, and to Cl of the species; its sort is unchecked against measurements", "r²SCAN": 0.39, "RPBE": 0.4, "PBEsol": 0.4}, {"member": "bare Co(0001)", "note": "2p3/2 of surface Co bonded to 9 Co, and to Ta of the species; its own record has a doubt; its sort is unchecked against measurements", "r²SCAN": 0.29, "RPBE": 0.32, "PBEsol": 0.29}, {"member": "bare Cu(111)", "note": "2p3/2 of surface Cu bonded to 9 Cu, and to Cl of the species; its sort is unchecked against measurements", "r²SCAN": -0.19, "RPBE": -0.2, "PBEsol": -0.2}, {"member": "bare Ir(111)", "note": "4f7/2 of surface Ir bonded to 9 Ir, and to Ta of the species; its sort is unchecked against measurements", "r²SCAN": -0.12, "RPBE": -0.15, "PBEsol": -0.16}, {"member": "bare Mo(110)", "note": "3d5/2 of surface Mo bonded to 10 Mo, and to Cl of the species; its own record has a doubt; its sort is unchecked against measurements", "r²SCAN": -0.18, "RPBE": -0.19, "PBEsol": -0.18}, {"member": "bare Pt(111)", "note": "4f7/2 of surface Pt bonded to 9 Pt, and to Cl of the species; its own record has a doubt; its sort is unchecked against measurements", "r²SCAN": -0.06, "RPBE": -0.09, "PBEsol": -0.09}, {"member": "bare Rh(111)", "note": "3d5/2 of surface Rh bonded to 9 Rh, and to Ta of the species; its sort is unchecked against measurements", "r²SCAN": 0.17, "RPBE": 0.11, "PBEsol": 0.06}, {"member": "bare Ru(0001)", "note": "3d5/2 of surface Ru bonded to 9 Ru, and to Ta of the species; its sort is unchecked against measurements", "r²SCAN": -0.27, "RPBE": -0.27, "PBEsol": -0.29}, {"member": "bare Ta(110)", "note": "4f7/2 of surface Ta bonded to 10 Ta, and to Ta of the species; its own record has a doubt; its sort is unchecked against measurements", "r²SCAN": -0.21, "RPBE": -0.22, "PBEsol": -0.23}, {"member": "bare TiN(100)", "note": "2p3/2 of surface Ti bonded to 5 N, and to Cl of the species; the mean of 4 at 0.09 and 1 at 0.55 in r²SCAN; its sort is unchecked against measurements", "r²SCAN": 0.18, "RPBE": 0.14, "PBEsol": 0.14}], "agreement": {"margin": 0.1, "all methods": {"on_each_member's_sign": {"agree": 8, "disagree": 0, "too_close_to_tell": 2}, "on_each_pair's_order": {"agree": 32, "disagree": 0, "too_close_to_tell": 13}}, "RPBE against r²SCAN": {"on_each_member's_sign": {"agree": 9, "disagree": 0, "too_close_to_tell": 1}, "on_each_pair's_order": {"agree": 32, "disagree": 0, "too_close_to_tell": 13}, "mean_difference": -0.015, "mean_absolute_difference_as_percent_of_the_mean_size": 11.2, "mean_absolute_difference_in_changes_between_members_as_percent_of_their_mean_size": 11.0}, "PBEsol against r²SCAN": {"on_each_member's_sign": {"agree": 8, "disagree": 0, "too_close_to_tell": 2}, "on_each_pair's_order": {"agree": 32, "disagree": 0, "too_close_to_tell": 13}, "mean_difference": -0.026, "mean_absolute_difference_as_percent_of_the_mean_size": 13.6, "mean_absolute_difference_in_changes_between_members_as_percent_of_their_mean_size": 13.1}}}]}